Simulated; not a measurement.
{"formula": "TiPd4Cu5", "space_group": "P-1", "property": "electric field gradients and quadrupole couplings", "method": {"name": "r²SCAN", "program": "our DFT code", "known_error": "In our tests on 74 crystals, 83 quadrupole couplings of various elements lay typically 10% from the measured ones, and within 25% four times in five, though small ones can be far off."}, "notes": ["The gradients are for atoms at rest. Vzz is the tensor's principal value of largest size. A coupling is the size of eQVzz/h, for the isotope's tabulated quadrupole moment Q (Stone, IAEA, INDC(NDS)-0833, 2021). A site's number counts its element's sites in the structure's order."], "caution": "Some of these results are doubtful; see the notes after them.", "structure": {"cell": {"a": 4.48, "b": 5.295, "c": 6.069, "alpha": 76.39, "beta": 74.37, "gamma": 77.28}, "sites": [["Ti", "1a", 0, 0, 0], ["Pd", "2i", 0.1853, 0.2953, 0.6118], ["Pd", "2i", 0.3813, 0.103, 0.2043], ["Cu", "1c", 0, 0.5, 0], ["Cu", "2i", 0.2133, 0.7859, 0.6001], ["Cu", "2i", 0.4142, 0.594, 0.1917]], "relaxed_in": "r²SCAN", "starting_structure": "a calculated one from the Alexandria database"}, "values": {"sites": {"Ti": {"Vzz_1e21_V_per_m2": 2.21, "asymmetry": 0.23, "isotope": "49Ti", "quadrupole_coupling_size_MHz": 13.2, "highest_NQR_line_MHz": 2.82}, "Pd1": {"Vzz_1e21_V_per_m2": 8.48, "asymmetry": 0.17, "isotope": "105Pd", "quadrupole_coupling_size_MHz": 135, "highest_NQR_line_MHz": 40.4}, "Pd2": {"Vzz_1e21_V_per_m2": 8.08, "asymmetry": 0.25, "isotope": "105Pd", "quadrupole_coupling_size_MHz": 129, "highest_NQR_line_MHz": 38.2}, "Cu1": {"Vzz_1e21_V_per_m2": 5.17, "asymmetry": 0.19, "Vzz_axis": "at 78° to its shortest bond (to Cu)", "isotope": "63Cu", "quadrupole_coupling_size_MHz": 27.5, "highest_NQR_line_MHz": 13.8}, "Cu2": {"Vzz_1e21_V_per_m2": 2.5, "asymmetry": 0.33, "Vzz_axis": "along its bonds to Cu and Ti", "isotope": "63Cu", "quadrupole_coupling_size_MHz": 13.3, "highest_NQR_line_MHz": 6.76}, "Cu3": {"Vzz_1e21_V_per_m2": 2.19, "asymmetry": 0.43, "Vzz_axis": "at 58° to its shortest bond (to Cu)", "isotope": "63Cu", "quadrupole_coupling_size_MHz": 11.7, "highest_NQR_line_MHz": 6.0}}}, "ground_state": {"method": "r²SCAN", "program": "our DFT code", "energy_above_hull_meV_per_atom": 52, "magnetic_order": "none"}, "notes_on_the_results": {"notes": ["By Löwdin's projections, Cu1's d orbitals hold 9.75 electrons, and dxy + dx²−y² − (dxz + dyz)/2 − dz² is +0.06, with z along the axis of Vzz; Cu2's d orbitals hold 9.77 electrons, and dxy + dx²−y² − (dxz + dyz)/2 − dz² is +0.04, with z along the axis of Vzz; Cu3's d orbitals hold 9.78 electrons, and dxy + dx²−y² − (dxz + dyz)/2 − dz² is +0.03, with z along the axis of Vzz. These counts move charge from anions to cations, so they compare only between sites with like neighbours, and to about 0.03 electron. A positive imbalance makes Vzz more positive, but uneven p orbitals, which aren't counted, often outweigh it.", "The gradient at Pd1 and Pd2 is what is left of large parts that cancel. In our repeats of gradients over 0.3 × 10²¹ V/m² that passed our other checks, our DFT code's and VASP's sizes differed by over a quarter at 3 of 36 sites of Pd and 12 of 55 of Pt.", "At Ti, Pd1 and Pd2, a coarser mesh of k-points may change the gradient by up to a quarter, or by 0.04 × 10²¹ V/m² where it is small."]}, "run_times": {"this_property": ["Our DFT code, r²SCAN single point with electric field gradients, 2 runs (10 atoms): 83 s (1,386 k-points) and 2.0 min (3,024 k-points) on 16 vCPUs.", "Our DFT code, r²SCAN single point (10 atoms, 672 k-points): 76 s on 16 vCPUs (Intel Xeon).", "Together these used 75 vCPU-minutes."]}}